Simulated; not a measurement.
{"formula": "Y2C", "space_group": "Fd-3m", "property": "magnetic ground state among collinear orders", "method": {"name": "r²SCAN", "program": "dft", "known_error": "On metals with no moment on V to Ni or in an f shell in our tests, it told rightly whether a magnet has a net moment or is an antiferromagnet in 4 of 7, gave moments to 7 of 18 that have no magnetic order, and made weak magnets' moments several times too large. Its competing phases and elements may have used one too. Put on one zero, their energies agreed within 0.13 meV per atom in nine of ten, but about one magnetic run in fifty ended in another state."}, "notes": ["The moments are spins alone, and a site's is that within a sphere whose radius is about 0.4 of its atom's shortest bond.", "The polarisation is averaged over about 0.1 eV."], "caution": "Some of these results are doubtful; see the notes after them.", "structure": {"origin_choice": 2, "cell": {"a": 10.341}, "sites": [["Y", "32e", 0.2402, 0.2402, 0.2402], ["C", "16c", 0, 0, 0]], "relaxed_in": "r²SCAN", "starting_structure": "a calculated one from the Alexandria database"}, "values": {"magnetic_order": "ferromagnetic", "kind_of_order_is_decided_in_this_method": true, "net_moment_μB_per_formula_unit": 0.47, "magnetisation_T": 0.08, "site_moments_μB": {"Y": 0.04}, "spin_polarisation_at_fermi_level_percent": 13, "list_of_orders": [{"order": "parallel spins", "energy_meV_per_magnetic_atom": 0}, {"order": "no moments", "energy_meV_per_magnetic_atom": 13.3}]}, "ground_state": {"method": "r²SCAN", "program": "dft", "energy_above_hull_meV_per_atom": 17}, "notes_on_the_results": {"notes": ["By their coarse meshes of k-points, the list's energies can be several meV off.", "The crystal lies 17 meV per atom above another structure of this formula, a measured one (COD 1531888) in space group R-3m.", "DFT often gives a metal weak moments that the real one lacks, so this one's may not be real.", "This is the lowest state found from seven collinear starts. The list's distances and energies, per Y, are from rougher runs with fewer k-points, on the structure relaxed from parallel spins. With the two compared states relaxed and with the full k-points, the best other state lies 11.5 meV per Y higher. Most of the moment lies outside the spheres of the atoms that count as magnetic, so these energies aren't couplings between those atoms' spins."]}}